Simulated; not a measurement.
{"formula": "LiAcPuO6", "space_group": "P312", "property": "relaxed structure and formation energy", "method": {"name": "r²SCAN", "program": "dft", "known_error": "On compounds of Pa to Cm in our tests, with or without rVV10, it missed over 50 measured formation enthalpies by 0.07 to 0.08 eV per atom and 147 volumes by 2.2% on average."}, "notes": ["A learned potential took the relaxation's first steps, and DFT finished it. No distortion of lower symmetry was looked for, except any that an order of spins or orbitals brings, so the crystal may be unstable against one.", "The values with spin–orbit coupling rest on a further run, with no atom moved. All the others leave it out. With Pa to Cm we haven't tested the coupling's effect on the formation energy against measurement, and it can differ much between functionals and between programs.", "The hull is built from a list of measured and predicted phases of these elements, in the same method. Most of those were relaxed by a learned potential and then loosely by DFT, which in a few left the potential's cell as it was.", "In our tests the cohesive energies of Th to Cm missed by up to 1 eV per atom.", "The density takes Pu's mass number as 244.", "The formation energy is relative to bcc Li, fcc Ac, distorted δ-Pu (not its usual form, antiferromagnetic in r²SCAN, unlike the real metal) and O₂ molecules.", "Our list of phases has no other structure of this formula, so none was compared.", "Actinium and plutonium have no stable isotopes, so this crystal is radioactive.", "Its two gaps alone don't show whether spin–orbit coupling has inverted the bands.", "Where empty 5f levels set the gap, that in r²SCAN can be far narrower than a hybrid functional's, and we haven't tested it against measurement.", "With spin–orbit coupling a gap in r²SCAN is usually too narrow, unless the bands are inverted, so it needn't be nearer the real one than the gap without."], "caution": "Some of these results are doubtful; see the notes after them.", "values": {"formation_energy_eV_per_atom": -2.527, "energy_above_hull_meV_per_atom": 138, "cohesive_energy_eV_per_atom": 5.35, "band_gap_eV": 0.4, "gap_is_direct": false, "least_direct_gap_eV": 0.44, "density_g_per_cm3": 7.2, "volume_Å3_per_atom": 14.7, "magnetic_order": "none", "formation_energy_with_spin_orbit_eV_per_atom": -2.614, "band_gap_with_spin_orbit_eV": 0.16, "least_direct_gap_with_spin_orbit_eV": 0.18, "dimensions_of_bonding": 3, "is_polar": false, "nearest_neighbours_Å": {"Pu–O": 1.95, "Li–O": 2.11, "Ac–O": 2.52}, "neighbours": {"Li": "6 O at 2.11 Å [LiO₆ octahedron, angles 78 to 95°]", "Ac": "6 O at 2.52 Å [AcO₆ octahedron, angles 86 to 97°]", "Pu": "6 O at 1.95 Å [PuO₆ octahedron, angles 85 to 95°]", "O": "1 Pu at 1.95 Å, 1 Li at 2.11 Å and 1 Ac at 2.52 Å"}, "shortest_distances_of_other_pairs_Å": {"Li–Pu": 3.08}, "lowest_mixture_of_other_formulas": [{"formula": "AcPuO4", "space_group": "C2/c", "share_of_atoms": 0.467, "formation_energy_eV_per_atom": -3.421, "structure_is_from": "our own calculations"}, {"formula": "Li5PuO6", "space_group": "C2/m", "share_of_atoms": 0.267, "formation_energy_eV_per_atom": -2.358, "structure_is_from": "Alexandria"}, {"formula": "O2", "space_group": "C2/m", "share_of_atoms": 0.144, "formation_energy_eV_per_atom": -0.028, "structure_is_from": "the Materials Project"}, {"formula": "Ac3PuO7", "space_group": "Cmcm", "share_of_atoms": 0.122, "formation_energy_eV_per_atom": -3.562, "structure_is_from": "Alexandria"}], "energy_above_that_mixture_meV_per_atom": 138}, "structure": {"cell": {"a": 5.34, "c": 5.359}, "sites": [["Li", "1a", 0, 0, 0], ["Ac", "1d", "1/3", "2/3", 0.5], ["Pu", "1e", "2/3", "1/3", 0], ["O", "6l", 0.3548, 0.0474, 0.2093]], "relaxed_in": "r²SCAN", "before_relaxation": {"source": "a calculated one from the Alexandria database", "space_group": "P312", "cell": {"a": 5.413, "c": 5.362}, "sites": [["Li", "1a", 0, 0, 0], ["Ac", "1d", "1/3", "2/3", 0.5], ["Pu", "1e", "2/3", "1/3", 0], ["O", "6l", 0.3568, 0.0457, 0.2106]]}}, "notes_on_the_results": {"notes": ["With a gap as narrow as this crystal's, r²SCAN can put the wrong valley lowest, as it does in Ge.", "Through its 6 O, Li shares edges with 3 Pu, and corners with 6 Ac. Through its 6 O, Ac shares corners with 6 Li and 6 Pu. Through its 6 O, Pu shares edges with 3 Li, and corners with 6 Ac.", "No lower state came from starting with parallel or opposed spins. The first, coarse run had moments, which died in the relaxation.", "The band gap is indirect, from Γ to A. The least direct gap lies at Γ."]}, "run_times": {"relaxation_and_ground_state": ["The learned potential PET-OMat, first guess at the structure, which DFT may not use (9 atoms): 8 s on 4 vCPUs (AMD EPYC).", "r²SCAN single point, 11 runs: from 14 s (9 atoms, 5×5×5 k-mesh, light settings) to 2.5 min (18 atoms, 75 k-points, spin-polarised, light settings) on 4 vCPUs (Intel Xeon), summing to 8.1 min.", "r²SCAN single point, 7 runs (spin-polarised): from 12 s (18 atoms, 96 k-points, light settings) to 62 s (18 atoms, 90 k-points, light settings) on 16 vCPUs, summing to 4.7 min.", "r²SCAN relaxation, 3 runs (9 atoms, 7×7×7 k-mesh): from 10 s (4 steps) to 4.8 min (spin-polarised, 6 steps) on 16 vCPUs, summing to 6.9 min.", "r²SCAN single point with band energies, 2 runs (9 atoms, 6×6×6 k-mesh): 21 s (bands at 6 k-points) and 58 s (bands at 117 k-points) on 4 vCPUs (Intel Xeon).", "r²SCAN+SOC single point with band energies (9 atoms, 5×5×5 k-mesh, bands at 9 k-points): 85 s on 4 vCPUs (Intel Xeon).", "r²SCAN+SOC single point with band energies (9 atoms, 5×5×5 k-mesh, with a search for the band edges over many further k-points): 75 s on 16 vCPUs (Intel Xeon).", "Together these used 4.2 vCPU-hours."]}}